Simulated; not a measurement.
{"step": "AlH2(Me-amd)* → AlH2* + Me-amd*", "abbreviations": {"Me-amd": "N,N'-dimethylacetamidinate, C4H9N2"}, "face": "θ-CuAl₂(001)", "about": "Part of a network of reactions for the thermal atomic layer deposition of CuAl2 on itself. The slab was cut from the crystal at rev-vdW-DF2's lattice (a = 6.044, c = 4.870 Å), and is 7.1 Å thick, with its lowest 55% of atoms held and Al outermost. In rev-vdW-DF2 it had the lowest surface energy of 29 endings of 9 low-index faces that aren't polar, each in its smallest cell, at chemical potentials midway between those of the film's equilibria with its two neighbouring solids. In rev-vdW-DF2's tests of this slab with Cl, CO and an adatom, a finer k-mesh than the energies' moved an energy of adsorption by up to 0.07 eV (5.8%), a wider cell (where the site was the same) by 0.02 eV (1.8%), and more held layers by 0.10 eV (8.0%), where the percentages are of those energies' mean size. The film is taken to be this form of the crystal, though it may grow in another, or be amorphous.", "method": "Plane-wave PAW DFT in our DFT code. rev-vdW-DF2 made the structures and vibrations, from starts that learned potentials proposed, and r²SCAN+rVV10, optB88-vdW and RPBE are single points on those structures. optB88-vdW is close kin to rev-vdW-DF2, so their agreement shows little, and RPBE has no dispersion, so it binds large fragments too weakly. A star marks what is adsorbed. Each fragment is alone in its cell on a clean face, where a film that grows is crowded and rough. Energies are electronic, with no zero-point energy unless they say so. The slab is Al64Cu24, with its lowest 48 atoms held, in a cell of 1.46 nm² by 25 Å, with a dipole correction. Its k-mesh is 3×3 for structures and 3×3 for energies, which are extrapolated from a Gaussian smearing of 0.2 eV. Each energy had a search for lower electronic states. rev-vdW-DF2's also tested for a magnet, and the other methods have spin only where it found one. Wavenumbers are with the slab held still, so by the reduced mass the stretch of a bond to one of its atoms is too low, by up to about half where that atom is much the lighter. Reactants and products are each at their lowest found, and apart, from runs that aren't among those timed here. Free molecules and solids were relaxed in rev-vdW-DF2 too, in cells and meshes of their own, and each method has one cutoff for them and the slab. Atoms count as bonded within 1.22 times the sum of their covalent radii plus 0.1 Å, and hollows of different stacking aren't told apart.", "search": "The learned potential PET-MAD began 32 scans, and refined the lowest, which it also tried at 24 other places. Another learned potential climbed from 32 copies of the lowest tops. DFT tried 2 of the lowest paths, and a lower one may exist. Moves between sites and conformers are taken to be faster than the step. One calculator jumped between all these structures, which is the likely cause of any warning on its trajectory's energy.", "known_errors": ["Against 15 barriers of small molecules on Ru, Rh, Ir and NiAl, derived from measurements (three are those of functionals that match molecular beams, one of them RPBE), the mean absolute error was 0.41 eV (46% of the mean size) in rev-vdW-DF2, 0.50 (55%) in r²SCAN+rVV10, 0.35 (39%) in optB88-vdW and 0.16 (18%) in RPBE. On average rev-vdW-DF2 put the 7 from the gas 0.56 eV (77%) too low, the 5 splittings on the surface 0.29 eV (31%) too low and the 3 recombinations 0.28 eV (22%) too high. In rev-vdW-DF2, 29 differences between them of over 0.2 eV (0.87 on average) were 58% off, and 86% had the right sign. So rev-vdW-DF2 missed our pass mark (0.2 eV and 25%, with differences under 50% off and 85% right in sign). RPBE met it. Trends between faces are barely tested. No measured case had a halogen, a precursor or a large ligand, or was on Mo or a silicide.", "In all 26 whole reactions that were checked against tabulated enthalpies (of metal halides, carbonyls and RuO₄), all four methods put the way from the gaseous precursor to the film too far uphill, by a mean 1.6 to 1.9 eV a molecule (47% to 57% of the mean size). Their spread doesn't show this error, and how it's shared among the steps is unknown.", "A random 162 steps were searched again on PET-MAD alone, about three times as hard and from another seed. In rev-vdW-DF2 its top was over 0.1 eV lower (about 14% of a typical barrier) in 24, and that much higher in 11. Only 10 of the lower ones were converged saddles that lead to the products, and those were at most 0.5 eV lower.", "As a test of the program alone, VASP made r²SCAN+rVV10 single points on the same structures for 1099 steps of smaller fragments without spin. Its barriers differed from our DFT code's by a mean 0.004 eV (0.6% of their mean size), and by at most 0.03."], "outcome": "The top is a saddle that was converged on DFT's forces, with a negative curvature along its mode. DFT relaxations from its two sides gave the structures before and after it. Those could stop at 0.05 eV/Å, so either may be a shelf and no true minimum. It's the highest point of a path of several stages, not all of which DFT followed.", "top_above_the_reactants_eV": {"rev-vdW-DF2": 0.71, "r²SCAN+rVV10": 1.03, "optB88-vdW": 0.63, "RPBE": 0.31, "range": "0.72 eV, 107% of their mean size (0.40 eV without RPBE)"}, "top_above_the_free_molecule_eV": {"rev-vdW-DF2": -1.47, "r²SCAN+rVV10": -1.55, "optB88-vdW": -1.55, "RPBE": -0.34, "range": "1.21 eV, 99% of their mean size (0.08 eV without RPBE)", "signs": "agree"}, "reaction_energy_eV": {"rev-vdW-DF2": 0.13, "r²SCAN+rVV10": 0.37, "optB88-vdW": 0.11, "RPBE": -0.37, "range": "0.74 eV, 302% of their mean size (0.26 eV without RPBE)", "signs": "differ, but only by RPBE's"}, "rates": {"about": "By transition-state theory, at kT/h over the highest in free energy of the top and the two sides, with no tunnelling, diffusion or count of equivalent paths. Where two fragments meet, a constant is per site, and is to be multiplied by both coverages. The adsorbate's atoms vibrate harmonically on a rigid slab, with imaginary modes and those under 50 cm⁻¹ raised to that, which understates the entropy of what is loosely bound.", "°C": [200, 300, 400], "forward": {"rev-vdW-DF2_zero_point_change_to_the_top_eV": 0.0, "rev-vdW-DF2_prefactor_over_the_top_at_300_°C_per_s": "2.1e+14", "log10_rate_constant_per_s": {"rev-vdW-DF2": [6.7, 8.1, 9.1], "r²SCAN+rVV10": [3.3, 5.3, 6.7], "optB88-vdW": [7.5, 8.8, 9.7], "RPBE": [10.9, 11.6, 12.1], "range": [7.6, 6.3, 5.4], "range_without_RPBE": [4.2, 3.5, 3.0]}}, "backward": {"rev-vdW-DF2_zero_point_change_to_the_top_eV": -0.02, "rev-vdW-DF2_prefactor_over_the_top_at_300_°C_per_s": "9.3e+12", "log10_rate_constant_per_s": {"rev-vdW-DF2": [7.0, 8.1, 8.8], "r²SCAN+rVV10": [6.1, 7.3, 8.2], "optB88-vdW": [7.5, 8.5, 9.2], "RPBE": [5.8, 7.1, 8.0], "range": [1.7, 1.4, 1.2], "range_without_RPBE": [1.4, 1.2, 1.0]}}, "from_the_gas": {"about": "Of an ideal gas that is trapped at every collision, and then either leaves or takes this step, on 15 sites a nm².", "collisions_per_site_and_s_at_10_Pa": [7600.0, 6900.0, 6300.0], "log10_chance_per_collision": {"rev-vdW-DF2": [0.0, 0.0, 0.0], "r²SCAN+rVV10": [0.0, 0.0, 0.0], "optB88-vdW": [0.0, 0.0, 0.0], "RPBE": [-3.6, -4.1, -4.4], "range": [3.6, 4.1, 4.4], "range_without_RPBE": [0.0, 0.0, 0.0]}}}, "in_rev-vdW-DF2": {"apart": {"AlH2(Me-amd)*": "Al to 4 Al and 1 Cu; N to 1 Al (×2); C to 1 Al; H to 1 Al (×2)", "AlH2*": "Al to 4 Al and 1 Cu; H to 1 Al (×2)", "Me-amd*": "N to 1 Al (×2)"}, "along_the_path": {"before": {"eV_against_the_top_on_the_structures_mesh": -0.24, "parting_Al1–N12_Å": 2.07, "bonded": "Al to 2 Al; N to 1 Al (×2); H to 1 Al"}, "top": {"eV_against_the_top_on_the_structures_mesh": 0.0, "parting_Al1–N12_Å": 3.01, "bonded": "Al to 2 Al; N to 1 Al (×2); H to 1 Al"}, "after": {"eV_against_the_top_on_the_structures_mesh": -0.61, "parting_Al1–N12_Å": 4.36, "bonded": "Al to 3 Al; N to 1 Al (×2); H to 1 Al"}}, "at_the_top": {"bonds_to_the_slab_Å": {"Al1–Al(s)": [2.49, 2.93], "N6–Al(s)": [1.97], "N12–Al(s)": [1.98], "H17–Al(s)": [1.77]}, "own_bonds_Å": {"C2–N6": 1.47, "N6–C7": 1.34, "C7–C8": 1.51, "C7–N12": 1.35, "N12–C13": 1.47, "Al1–H17": 1.7, "Al1–H18": 1.61}, "bader_charge_e": -1.58, "bader_charges_e": {"Al1": 0.95, "C2": 0.32, "N6": -1.37, "C7": 0.98, "C8": 0.01, "N12": -1.36, "C13": 0.31}, "work_function_eV": {"clean": 4.06, "with_it": 3.4}, "largest_move_of_a_slab_atom_Å": 0.5, "wavenumbers_cm-1": "68i 66 68 83 96 113 144 193 205 226 233 237 254 300 354 401 435 437 515 519 556 617 818 958 1001 1024 1077 1081 1089 1107 1132 1141 1342 1359 1377 1407 1414 1436 1438 1442 1446 1463 1491 1498 1758 2902 2911 2951 2963 2972 2985 2989 3028 3069", "structure_Å": "Al1 0.00 0.00 2.19; C2 3.02 2.80 3.01; H3 2.67 3.64 2.38; H4 4.08 3.01 3.27; H5 2.42 2.80 3.93; N6 2.88 1.56 2.25; C7 3.05 0.40 2.89; C8 3.43 0.42 4.35; H9 2.53 0.55 4.98; H10 4.10 1.26 4.57; H11 3.92 -0.51 4.66; N12 2.90 -0.78 2.25; C13 2.96 -2.01 3.05; H14 3.99 -2.27 3.35; H15 2.56 -2.83 2.44; H16 2.33 -1.94 3.95; H17 0.03 -1.66 1.80; H18 0.14 0.01 3.80; Al(s) -0.56 1.32 0.16; Al(s) 0.33 -2.03 0.10; Al(s) 2.46 1.87 0.35; Al(s) 3.25 -0.96 0.31"}}, "notes": ["No barrier was sought between the gas and its adsorbed state."], "run_times": ["a search for a fragment's poses with the learned potential PET-MAD (106 atoms): 618 s on 16 vCPUs (AMD EPYC).", "a search for a step's saddles with the learned potential PET-MAD (106 atoms): 2,294 s on 16 vCPUs (AMD EPYC).", "rev-vdW-DF2 search for a saddle and its ends in our DFT code, with the learned potential PET-MAD choosing the steps (106 atoms): 1,356 s on 16 vCPUs (AMD EPYC).", "rev-vdW-DF2 relaxation of a slab in our DFT code (88 atoms): 45 s on 16 vCPUs (AMD EPYC).", "rev-vdW-DF2 single point on a slab in our DFT code, with a search for lower electronic states, 3 runs (88 to 106 atoms): 29 to 322 s each on 16 vCPUs (AMD EPYC).", "r²SCAN+rVV10 single point on a slab in our DFT code, with a search for lower electronic states, 2 runs (88 to 106 atoms): 112 to 200 s each on 16 vCPUs (AMD EPYC).", "optB88-vdW single point on a slab in our DFT code, with a search for lower electronic states, 2 runs (88 to 106 atoms): 32 to 69 s each on 16 vCPUs (AMD EPYC).", "RPBE single point on a slab in our DFT code, with a search for lower electronic states, 2 runs (88 to 106 atoms): 34 to 46 s each on 16 vCPUs (AMD EPYC).", "searches for saddles and their ends with a learned potential, and not DFT (106 atoms): 21 s on one shared H100.", "rev-vdW-DF2 force constants of an adsorbate by finite differences in our DFT code, 3 runs (106 atoms): 974 to 1,545 s each on 16 vCPUs (AMD EPYC)."]}